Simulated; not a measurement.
{"formula": "Ca2Zn2Si3", "space_group": "Cmcm", "property": "orbital make-up of the electronic states", "method": {"name": "r²SCAN, with Löwdin's projections of the states", "program": "our DFT code", "known_error": "In our tests on 61 crystals, our DFT code and VASP agreed within 0.05 eV on a centre and 1 point on a share nine times in ten, but another choice of orbitals often changes a share by 10 to 60% of itself, and typically moves a centre by 0.1 eV, or by 0.3 for an early metal's d and 0.7 for a metal's p."}, "notes": ["Our DFT code projects the states on free atoms' orbitals, made orthogonal by Löwdin's method, and our own script averages over energy, so counts and shares are approximate.", "A shell's centre is the mean energy of the middle 80% of its filled states, over all its element's atoms, and its marks are the means around their 10% and 90% points. Its count includes its share of the bonds, so a formally empty shell has one too.", "In our tests against measurement (in arXiv:1505.05245 and arXiv:2007.11150), r²SCAN put the d states of Zn and Cd 1.6 to 3.2 eV too high.", "Energies are from the Fermi level, and states are counted down to −17 eV. A shell may have gaps between its marks, so its centre is a mean and needn't be a level. Weight in a distant band can pull a mark far out, and the centre too.", "Densities of states are of both spins, and are converged to about 5%, except beside narrow peaks and in dips. Those at the Fermi level are averaged over about 0.1 eV, so beside a steep edge they take in its tail.", "The rest of the states lies in shells that aren't named, such as most elements' outer s, or in no orbital, as between the atoms. Most metals' empty p shells aren't projected on, so their neighbours' counts and shares take in part of that weight.", "The empty d shell of Ca is projected on for the shares, and not for the counts.", "The d shell of Ca is wide enough to take in part of the neighbours' states, so its weight at the Fermi level can be too high."], "values": {"filled_shells": {"Zn 3d": {"electrons_per_atom": 10.0, "centre_eV": -8.35, "lower_mark_eV": -8.7, "upper_mark_eV": -8.0}, "Si 3p": {"electrons_per_atom": 3.8, "centre_eV": -3.52, "lower_mark_eV": -7.4, "upper_mark_eV": -1.3}}, "states_at_the_fermi_level_per_eV_per_atom": 0.2, "mean_states_per_eV_per_atom_in_ranges_from_the_fermi_level": {"−1.5 to 0 eV": 0.21, "−0.3 to 0 eV": 0.17, "0 to 0.3 eV": 0.31, "0 to 1.5 eV": 0.43}, "shares_at_the_fermi_level_percent": {"Ca 3d": 36, "Si 3p": 32, "Zn 3d": 1, "the rest": 32}, "states_at_the_fermi_level_per_eV_per_atom_of_its_element": {"Ca 3d": 0.25, "Zn 3d": 0.007, "Si 3p": 0.15}}, "structure": {"cell": {"a": 4.451, "b": 18.003, "c": 6.662}, "sites": [["Ca", "4c", 0, 0.0501, 0.25], ["Ca", "4c", 0, 0.8451, 0.25], ["Zn", "8f", 0, 0.3131, 0.5583], ["Si", "4c", 0, 0.2241, 0.25], ["Si", "8f", 0, 0.4412, 0.0737]], "relaxed_in": "r²SCAN", "starting_structure": "a calculated one from the Alexandria database"}, "ground_state": {"method": "r²SCAN", "program": "our DFT code", "energy_above_hull_meV_per_atom": 56, "magnetic_order": "none"}, "notes_on_the_results": {"notes": ["Within 1.5 eV of the Fermi level the density of states, per eV and atom and averaged over about 0.1 eV, is highest (0.62) at +0.85 eV. Within 1.5 eV of the Fermi level it is lowest (0.15) at −0.10 eV."]}, "run_times": {"this_property": ["Our DFT code, r²SCAN single point with density of states, 2 runs (14 atoms, 384 k-points, 2,250-point k-mesh for the density of states): 47 to 52 s each on 16 vCPUs (AMD EPYC).", "Of these, the runs added for the analysis of the shells (methods run: r²SCAN) used 13 vCPU-minutes.", "Of these, the runs added for the analysis of the Fermi level (methods run: r²SCAN) used 14 vCPU-minutes.", "A calculation may also rest on runs that weren't added for it."]}}